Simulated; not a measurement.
{"film": "amorphous Ga–Zn oxide (Ga:Zn = 1:2)", "defect": "an oxygen vacancy", "method": "Plane-wave PAW DFT in VASP 6.6.1, with the potentials In_d, Ga_d_GW, Zn, O and H, at 450 eV, in a periodic amorphous cell of about 72 metal atoms, made self-consistent at the one k-point (¼, ¼, ¼). Each run begins with a rough one in PBEsol, which in a charged cell gives a BRMIX warning, as it starts from neutral atoms. Every run is a single point at a structure that r²SCAN relaxed in our DFT code, in a cell that a learned potential had quenched. A defect's structure is a minimum from a search about one site. It needn't be the lowest there, nor its charge the stable one. The cell has one defect for about 100 O, and a uniform background cancels any charge. Its O are matched to the perfect film's by the least movement, which also names any vacant site, and a distance from the defect is from the nearest of that site and its H. r²SCAN and LAK are meta-GGAs, and HSE06 is a screened hybrid. A quadrupole coupling, as NMR sees it, is C_Q = eQV_zz/h, where V_zz is the largest principal value in size of the electric field gradient at the nucleus, with the atoms at rest and no spin. η is that tensor's asymmetry, from 0 to 1, and near 1 the sign of C_Q means little. Q is 2.85783 for ²H, −25.58 for ¹⁷O, 772 for ¹¹⁵In, 107 for ⁷¹Ga and 122 for ⁶⁷Zn, in mb (Pyykkö, Mol. Phys. 116, 1328, 2018), the last good to 8%. The cores are frozen, so their polarisation is left out. The atoms described are any H, any hydroxyl's O, the nearest metal to any H on metal and, where electrons are trapped, the nearby metal or pair of metals whose spheres gain most s electrons in r²SCAN. Beside an H, those must also match the metals that hold the electrons in our DFT code. If that leaves no O or no metal, the most changed one is added, which is that within 4 Å whose 1s level the defect moves most, up or down. In, Ga and Zn count as bonded to O within 2.65, 2.35 and 2.5 Å, and to H within 2.45, 2.2 and 2.25, and H to O within 1.3.", "film's_making": "The film is modelled by 7 cubic, periodic and stoichiometric cells of 156 atoms, with no surface and no hydrogen of their own. A learned potential cooled each from a melt, at 30 K/ps from 1,900 to 700 K, at no pressure. Most compositions were cooled more slowly, but those like this one then tend to crystallise. 1 more of this film's cells was dropped for beginning to crystallise. r²SCAN relaxed the cells to zero pressure, though a cube keeps a shear stress of about 1 GPa, and aged them: it put a vacancy (neutral, and +2) or a proton at each O, or a hydride beside each metal atom, relaxed, undid that and relaxed again, and kept any form that was over 0.04 eV lower with no O–O or metal–metal bond. A wider search can still find lower ones. A sputtered or ALD film isn't made so, and its structure may differ.", "known_errors": "Against PySCF's r²SCAN with all electrons in 11 small molecules, the gradients at In, Ga and Zn were on average 10 to 12% too small with the usual potentials, and 2 to 4% with semicore ones, which free the next s and p shells. With either they were about 4% too small at O, and 3% too large at H. In four cells of amorphous InGaZnO₄, semicore potentials raised In's by 10%, Ga's by 9% and Zn's by 4%. No value here is corrected for that. In five defects' cells with the usual potentials, a cutoff of 600 eV or four k-points moved an element's in r²SCAN by under 1% on average. No larger cell was tried, and no second code has repeated a film.", "lab_check": "Against seven measured couplings of Zn, Ga and O in crystalline oxides and hydroxides, r²SCAN's median miss was 20%, which misses our bar of 15%, LAK's 20% and HSE06's 18%. r²SCAN's were 20 to 26% too small at three Ga, 43% at the one Zn, and up to 17% too large at three O. With semicore potentials, which we tried afterwards, its median miss was 18%. We found none at In or H, or in a film.", "series": "Quadrupole couplings: oxygen vacancies in amorphous Ga–Zn oxide (Ga:Zn = 1:2)", "cell": {"name": "cell 5, site 116", "atoms_with_no_defect": "Ga24 Zn48 O84", "side_Å": 12.67, "film's_density_g/cm³": 5.14}, "charge": "0", "metals_about_the_vacant_site_in_the_perfect_film": "Ga2Zn", "atoms_within_4_Å_of_the_defect_or_described_below,_by_their_numbers_in_this_cell,_xyz_in_Å": "the vacant site: 0.00 0.00 0.00; Zn 46: 1.46 0.10 0.30; Ga 13: -0.48 -0.16 1.88; Ga 1: -0.10 0.52 -2.31; O 122: 1.54 1.14 -1.61; O 132: -1.91 0.31 -1.97; O 142: 0.66 -1.15 -2.64; O 148: 0.50 2.98 -0.16; O 130: -2.17 0.61 2.20; Zn 35: -2.63 -1.33 -1.19; O 151: 3.11 -0.75 -0.46; O 96: -1.58 -1.88 2.15; Zn 52: -0.74 -3.13 0.97; O 114: 2.59 1.57 1.46; O 84: -1.52 -2.87 -0.92; O 139: -0.09 2.17 2.62; Ga 20: 1.19 2.83 1.55; O 76: 0.36 -0.36 3.56; Zn 33: 0.01 -2.96 -2.10; O 116: 1.09 -3.07 1.66; Zn 48: 2.63 -1.41 -2.27; Ga 6: 1.98 2.98 -1.42; O 87: -3.72 -1.09 0.31; Zn 62: -1.93 2.66 2.27", "nuclei": [{"nucleus": "¹⁷O of atom 132", "is": "the most changed O within 4 Å", "neighbours_(and_how_many_O_each_metal_has)": "Ga at 1.85 Å (4 O), Ga at 1.92 Å (4 O), Zn at 1.96 Å (4 O)", "from_the_defect_Å": 2.76, "in_the_perfect_film": "Ga at 1.86 Å (4 O), Ga at 1.87 Å (4 O), Zn at 1.96 Å (4 O)", "moved_from_there_Å": 0.29, "in_the_perfect_film_in_r²SCAN": {"C_Q_MHz": 4.86, "η": 0.84}, "C_Q_MHz": {"r²SCAN": 5.54, "LAK": -5.21, "HSE06": -5.77}, "η": {"r²SCAN": 1.0, "LAK": 0.98, "HSE06": 0.99}}, {"nucleus": "⁷¹Ga of atom 13", "is": "a metal with a share of the trapped electrons", "neighbours": "O at 1.89, 1.89 and 2.06 Å; nearest metal Zn at 2.52 Å", "from_the_defect_Å": 1.95, "in_the_perfect_film": "O at 1.84, 1.88, 1.90, 2.00 and 2.14 Å; nearest metal Zn at 2.73 Å", "moved_from_there_Å": 0.28, "s_electrons_gained_in_r²SCAN": 0.11, "in_the_perfect_film_in_r²SCAN": {"C_Q_MHz": -23.5, "η": 0.36}, "C_Q_MHz": {"r²SCAN": 27.2, "LAK": 28.2, "HSE06": 28.1}, "η": {"r²SCAN": 0.81, "LAK": 0.84, "HSE06": 0.82}}, {"nucleus": "⁶⁷Zn of atom 46", "is": "a metal with a share of the trapped electrons", "neighbours": "O at 2.00, 2.18 and 2.19 Å; nearest metal Ga at 2.52 Å", "from_the_defect_Å": 1.5, "in_the_perfect_film": "O at 1.90, 1.96, 2.02 and 2.07 Å; nearest metal Ga at 2.73 Å", "moved_from_there_Å": 0.58, "s_electrons_gained_in_r²SCAN": 0.09, "in_the_perfect_film_in_r²SCAN": {"C_Q_MHz": 24.3, "η": 0.88}, "C_Q_MHz": {"r²SCAN": -28.0, "LAK": -29.1, "HSE06": -29.5}, "η": {"r²SCAN": 0.11, "LAK": 0.11, "HSE06": 0.1}}], "other_atoms_within_4_Å": {"columns": "the atom (and its neighbours), its distance from the defect in Å, C_Q in MHz in the perfect film in r²SCAN, the same here in r²SCAN, LAK and HSE06, and η here in r²SCAN", "rows": ["Ga 1 (4 O) 2.37 22.7 19.9 20.0 20.8 0.48", "O 122 (Ga2Zn2, was GaZn2) 2.50 3.56 -3.91 -3.77 -4.04 0.84", "O 142 (GaZn3) 2.95 -1.84 -2.63 -2.50 -2.73 0.23", "O 148 (Ga3) 3.03 4.54 5.10 4.81 5.24 0.35", "O 130 (Ga2Zn2) 3.15 1.99 2.29 2.07 2.40 0.66", "Zn 35 (4 O) 3.18 29.6 34.5 35.1 35.0 0.16", "O 151 (GaZn3) 3.23 2.35 -2.03 -1.87 -2.18 0.51", "O 96 (Ga2Zn2) 3.27 3.02 3.09 2.94 3.17 0.49", "Zn 52 (4 O) 3.36 18.0 19.5 19.9 19.9 0.42", "O 114 (Ga2Zn2) 3.36 2.46 2.21 2.08 2.32 0.96", "O 84 (GaZn3) 3.37 1.82 1.95 1.87 2.01 0.44", "O 139 (GaZn2, was Ga2Zn2) 3.40 1.80 3.42 3.24 3.54 0.56", "Ga 20 (4 O) 3.44 -7.1 7.9 7.9 -8.5 0.99", "O 76 (GaZn3) 3.60 2.40 3.42 3.27 3.53 0.87", "Zn 33 (4 O) 3.63 14.1 -14.6 -14.7 -15.2 0.54", "O 116 (GaZn2) 3.66 5.02 5.34 4.96 5.51 0.54", "Zn 48 (4 O) 3.75 33.1 31.9 32.6 32.2 0.53", "Ga 6 (5 O) 3.85 13.0 -15.4 -15.6 -16.1 0.87", "O 87 (GaZn3) 3.89 -2.29 -1.98 -1.85 -2.07 0.91", "Zn 62 (4 O) 3.99 33.6 26.5 27.0 27.3 0.53"]}, "run_times": ["r²SCAN ground state, with core levels and field gradients, in VASP, 2 runs (155 to 156 atoms): 369 to 606 s each on 16 vCPUs (AMD EPYC).", "LAK ground state, with core levels and field gradients, in VASP (155 atoms): 920 s on 16 vCPUs (AMD EPYC).", "HSE06 ground state, with core levels and field gradients, in VASP (155 atoms): 2,310 s on 16 vCPUs (AMD EPYC)."]}